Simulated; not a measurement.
{"formula": "Fe7Co", "space_group": "P4/mmm", "property": "magnetic ground state among collinear orders", "method": {"name": "r²SCAN", "program": "dft", "known_error": "On metals of V to Ni other than oxides and halides in our tests, it told rightly whether a magnet has a net moment or is an antiferromagnet in 82 of 96, made strong magnets' net moments 14% too large on average, and gave moments to 13 of 22 that have no magnetic order. Its competing phases and elements may have used one too. Put on one zero, their energies agreed within 0.13 meV per atom in nine of ten, but about one magnetic run in fifty ended in another state."}, "notes": ["The moments are spins alone, and a site's is that within a sphere whose radius is about 0.4 of its atom's shortest bond.", "A label such as Fe1 counts that element's sites, in the structure's order.", "Moments that are too large can reverse the polarisation's sign, as they do in iron.", "r²SCAN puts the magnetic metals Cr, Fe and Co too low in energy beside many of their compounds, so one that has been made can seem unstable, most of all where that element is among its competing phases.", "In our tests r²SCAN made most magnetic metals' net moments too large, a few by over half. A weak moment can be several times too large, and even a large one may not be real."], "caution": "Some of these results are doubtful; see the notes after them.", "structure": {"cell": {"a": 4.017, "c": 5.747}, "sites": [["Fe", "1a", 0, 0, 0], ["Fe", "1b", 0, 0, 0.5], ["Fe", "1c", 0.5, 0.5, 0], ["Fe", "4i", 0, 0.5, 0.2544], ["Co", "1d", 0.5, 0.5, 0.5]], "relaxed_in": "r²SCAN", "starting_structure": "a calculated one from the Alexandria database"}, "values": {"magnetic_order": "ferromagnetic", "kind_of_order_is_decided_in_this_method": true, "net_moment_μB_per_formula_unit": 20.26, "magnetisation_T": 2.55, "site_moments_μB": {"Fe1": 2.82, "Fe2": 2.64, "Fe3": 2.77, "Fe4": 2.83, "Co": 1.93}, "spin_polarisation_at_fermi_level_percent": -60, "list_of_orders": [{"order": "parallel spins", "energy_meV_per_magnetic_atom": 0}, {"order": "spins opposed in none of the Fe2–Fe4 pairs at 2.46 Å, none of the Fe1–Fe4 pairs at 2.49 Å and all of the Fe3–Fe4 pairs at 2.49 Å", "energy_meV_per_magnetic_atom": 174}, {"order": "parallel spins on Fe1, Fe3, Fe4 and Co with Fe2 opposed", "energy_meV_per_magnetic_atom": 174}, {"order": "spins opposed in all of the Fe2–Fe4 pairs at 2.46 Å, all of the Fe1–Fe4 pairs at 2.49 Å and none of the Fe3–Fe4 pairs at 2.49 Å", "energy_meV_per_magnetic_atom": 359}]}, "ground_state": {"method": "r²SCAN", "program": "dft", "energy_above_hull_meV_per_atom": 7}, "notes_on_the_results": {"notes": ["By their coarse meshes of k-points, the list's energies can be several meV off.", "The polarisation is averaged over about 0.1 eV, and is negative since it favours the minority spin.", "This is the lowest state found from 30 collinear starts. The list's distances and energies, per Fe or Co atom, are from rougher runs with fewer k-points, on the structure relaxed from parallel spins. The list leaves out further states, from +179 up."]}}